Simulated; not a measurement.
{"formula": "Na3Au(S2O3)2·2H2O", "space_group": "P2_1/c", "property": "band gap", "method": {"name": "HSE06, without phonons or spin–orbit coupling, but for the values that name the coupling", "program": "dft", "known_error": "In our tests on crystals other than halides to which it gave 4 to 6 eV, HSE06 missed 14 measured band gaps by 0.4 eV on average, nearly always too narrow, and 28 edges of absorption by as much, either way."}, "notes": ["The change that spin–orbit coupling makes to the gap is from HSE06 made self-consistent with it.", "HSE06's band edges weren't searched for again with the coupling, so its gap with that may really be narrower.", "Coordinates of k are in the reciprocal axes of the conventional cell."], "caution": "The crystal's structure or ground state is in some doubt; see the notes after the results.", "values": {"band_gap_eV": 4.58, "gap_type": "direct", "valence_top_at": "Γ", "conduction_bottom_at": "Γ", "least_direct_gap_eV": 4.58, "band_gap_with_spin_orbit_eV": 4.46, "least_direct_gap_with_spin_orbit_eV": 4.46}, "structure": {"cell": {"a": 5.43, "b": 11.355, "c": 18.143, "beta": 97.93}, "sites": [["Na", "4e", 0.1495, 0.1748, 0.2829], ["Na", "4e", 0.1832, 0.5891, 0.8752], ["Na", "4e", 0.2567, 0.6045, 0.0886], ["Au", "4e", 0.3512, 0.066, 0.9281], ["H", "4e", 0.0229, 0.1923, 0.1277], ["H", "4e", 0.123, 0.6724, 0.6297], ["H", "4e", 0.2211, 0.6691, 0.341], ["H", "4e", 0.3168, 0.7038, 0.6975], ["S", "4e", 0.1457, 0.1732, 0.0067], ["S", "4e", 0.2797, 0.1569, 0.4992], ["S", "4e", 0.3766, 0.0345, 0.741], ["S", "4e", 0.4691, 0.0393, 0.158], ["O", "4e", 0.0748, 0.7202, 0.3349], ["O", "4e", 0.1159, -0.0003, 0.7213], ["O", "4e", 0.1557, 0.0915, 0.5533], ["O", "4e", 0.1785, 0.7362, 0.6633], ["O", "4e", 0.2017, 0.1152, 0.4225], ["O", "4e", 0.4056, 0.163, 0.7462], ["O", "4e", 0.4485, 0.6539, 0.983], ["O", "4e", 0.4677, 0.0177, 0.3113]], "relaxed_in": "r²SCAN", "starting_structure": "a calculated one from the Materials Project"}, "ground_state": {"method": "r²SCAN", "program": "dft", "energy_above_hull_meV_per_atom": 49, "band_gap_eV": 3.75, "band_gap_with_spin_orbit_eV": 3.64, "magnetic_order": "none"}, "notes_on_the_results": {"notes": ["The valence bands are as high at the zone-boundary point k = (0, 0.5, 0), to within 0.01 eV.", "The remaining notes are on the crystal's structure and ground state.", "The ground state's band edges weren't searched for again with spin–orbit coupling, so its gap with that may be too wide."]}, "run_times": {"this_property": ["HSE06 single point with band energies, 2 runs (80 atoms, 6 k-points): 37 s (bands at 1 k-point) and 55 s (bands at 6 k-points) on 32 vCPUs (AMD EPYC).", "HSE06+SOC single point with band energies (80 atoms, 6 k-points, bands at 1 k-point): 3.8 min on 32 vCPUs (AMD EPYC).", "Together these used 2.8 vCPU-hours."]}}